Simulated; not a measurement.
{"formula": "Cs3TaTe2S2", "space_group": "Fmm2", "property": "refractive index and optical absorption", "method": {"name": "r²SCAN+rVV10 by independent particles, moved to HSE06's gap, without excitons, local fields, phonons or spin–orbit coupling", "program": "dft", "known_error": "In our tests on 54 crystals with direct gaps over 1.2 eV, it missed the refractive index measured below the gap by 3% on average, while Abbe numbers were about a quarter too high, and absorption near the edge was often only half the measured."}, "notes": ["If p, d or f levels of Te form a band edge, spin–orbit coupling mixes them, which can shrink the spread between polarisations.", "The onsets share the error of HSE06's gap. In our tests on 150 semiconductors to which it gave 1 to 4 eV, HSE06 missed the measured gap by 0.3 eV on average, and was up to about 1 eV too narrow in ionic ones.", "Coordinates of k are in the reciprocal axes of the conventional cell.", "The remaining notes are on the crystal's structure and ground state.", "The gap in r²SCAN+rVV10 is typically 20 to 30% too narrow, by our tests.", "With spin–orbit coupling a gap in r²SCAN+rVV10 is usually too narrow, so it needn't be nearer the real one than the gap without."], "caution": "Some of these results are doubtful; see the notes after them.", "values": {"refractive_index_at_long_wavelengths": 2.1, "electronic_permittivity": 4.39, "refractive_index_at_589_nm": 2.26, "refractive_index_at_589_nm_by_polarisation": {"along a": 2.16, "along b": 2.38, "along c": 2.23}, "birefringence_at_long_wavelengths": 0.112, "birefringence_at_589_nm": 0.221, "abbe_number": null, "onset_of_direct_absorption_at_1_per_μm_eV": 2.73, "onset_above_band_gap_eV": 0.01, "onset_of_direct_absorption_at_10_per_μm_eV": 3.08, "direct_absorption_at_589_nm_per_μm": 0, "efficiency_of_an_ideal_solar_cell_0.5_μm_thick_by_direct_absorption_percent": 8.1}, "structure": {"cell": {"a": 11.642, "b": 12.873, "c": 9.03}, "sites": [["Cs", "4a", 0, 0, 0], ["Cs", "8b", 0.25, 0.25, 0.1108], ["Ta", "4a", 0, 0, 0.525], ["Te", "8c", 0, 0.1711, 0.3613], ["S", "8d", 0.1564, 0, 0.6704]], "relaxed_in": "r²SCAN+rVV10", "starting_structure": "a guess, made by putting other elements into a structure that a learned potential had relaxed, and scaling its cell"}, "ground_state": {"method": "r²SCAN+rVV10", "program": "dft", "energy_above_hull_meV_per_atom": 40, "magnetic_order": "none"}, "notes_on_the_results": {"notes": ["Every transition is moved up by 0.46 eV, which makes the least direct gap 2.72 eV, as in HSE06. That is also its band gap.", "The transition across r²SCAN+rVV10's least direct gap, at the zone-boundary point k = (0, 0, 1), is allowed: its Kane energy 2|p|²/m is 1.12 eV, as a mean over polarisations (0.00 along a, 3.3 along b and 0.00 along c).", "Some polarisation reaches 1 per μm at 2.72 eV, and at 3.10 eV all of them do, a spread of 0.38 eV. By axis, it is first reached at 3.04 eV along a, 2.72 eV along b and 3.10 eV along c.", "Up to 10 eV, the mean ε₂, smoothed by 0.1 eV, has peaks of 4.8 at 3.6 eV, 5.6 at 4.4 eV, 4.4 at 5.3 eV and 7.0 at 6.9 eV.", "The mean index rises by 0.1876 from 656 to 486 nm, for an Abbe number of 6.7, which doesn't count, since the crystal absorbs at or near those wavelengths.", "Sunlight (AM1.5G) offers 3.8 mA/cm² above the band gap of 2.72 eV, of which a film 500 nm thick on a mirror, with no reflection at its front, absorbs 3.7. With only the radiative loss of a perfect absorber with that gap, a film's efficiency would be 8.1%.", "Spin–orbit coupling, which is left out, narrows the least direct gap by 0.09 eV, and may move the onsets by as much."]}, "run_times": {"this_property": ["HSE06 single point with band energies (8 atoms, 3×3×3 k-mesh, bands at 4 k-points): 35 s on 16 vCPUs (Intel Xeon).", "r²SCAN+rVV10 single point with independent-particle optics (8 atoms, 4×4×4 k-mesh, 104 bands, k·p interpolation between the k-points): 81 s on 4 vCPUs (Intel Xeon).", "r²SCAN+rVV10 single point with independent-particle optics (8 atoms, 4×4×4 k-mesh, 1 k-point for the optics, 24 empty bands): 51 s on 4 vCPUs (Intel Xeon).", "Together these used 18 vCPU-minutes."]}}